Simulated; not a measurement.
{"formula": "C6H4N2S2", "space_group": "P2_1/c", "property": "Bader charges", "method": {"name": "r²SCAN+rVV10, with Bader's analysis of the density", "program": "our DFT code", "known_error": "In our tests on over 100 crystals, our DFT code's and VASP's mean charges of an element differed by 0.01 e in the median, and by about 0.3 e at most, in perchlorates, where our DFT code's match a calculation with all the electrons."}, "notes": ["Sites are numbered by element in the order of the structure's list, and are given only where an element's atoms differ by 0.05 e or more.", "A Bader charge is not an oxidation state: in a salt it's usually smaller, and in an alloy it also counts how the atoms share the space.", "Our own script averages the atoms' charges, and gives any maximum of the density on a bond between two like atoms of a non-metal or metalloid to those atoms.", "The remaining notes are on the crystal's structure and ground state.", "In a crystal of molecules, the gap in r²SCAN+rVV10 was typically 35 to 45% narrower than by G₀W₀ in our tests."], "structure": {"cell": {"a": 8.627, "b": 3.748, "c": 12.848, "beta": 126.96}, "sites": [["C", "4e", 0.0769, 0.0669, 0.4988], ["C", "4e", 0.0824, 0.105, 0.3945], ["C", "4e", 0.3751, 0.1936, 0.0463], ["H", "4e", 0.037, 0.5364, 0.2049], ["H", "4e", 0.481, 0.5856, 0.4079], ["N", "4e", 0.2504, 0.2388, 0.4221], ["S", "4e", 0.2942, 0.2137, 0.6375]], "relaxed_in": "r²SCAN+rVV10", "starting_structure": "a measured one from the Crystallography Open Database"}, "values": {"mean_charges_e": {"C": 0.25, "H": 0.13, "N": -1.28, "S": 0.26}, "charges_of_unlike_sites_e": {"C1": -0.2, "C2": 0.5, "C3": 0.46}, "mean_basin_volumes_Å3": {"C": 10.0, "H": 5.8, "N": 17.0, "S": 23.9}}, "ground_state": {"method": "r²SCAN+rVV10", "program": "our DFT code", "energy_above_hull_meV_per_atom": 270, "magnetic_order": "none"}, "notes_on_the_results": {"notes": ["The remaining notes are on the crystal's structure and ground state.", "Its volume ends 6% smaller than in the measured structure from which it began. The calculation leaves out thermal and zero-point expansion."]}, "run_times": {"this_property": ["Our DFT code, r²SCAN+rVV10 single point with Bader charges (28 atoms, 120 k-points): 11 s on 16 vCPUs (AMD EPYC)."]}}